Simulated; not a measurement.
{"material": "amorphous Hf₈₅Sc₁₅ oxynitride with 50% N", "nominal_atomic_percent": {"Hf": 33.46, "N": 30.31, "O": 30.31, "Sc": 5.91}, "how_its_cells_were_made": "The learned potential PET-MAD-S 1.6 cooled 6 melts of about 100 atoms (starting temperature 4200 to 4500 K) at 98 to 890 K/ps, with its pressure corrected to DFT's, to 45% of their starting temperature, and then to 300 K in a few ps. VASP, in r²SCAN+rVV10 without spin, then relaxed each glass's atoms and volume at 0 K. Springs kept the hot anions from pairing. So fast a quench leaves more disorder than a real glass has, and the composition may really crystallise or unmix.", "cell": "Number 3 of 6. One cell's values scatter about the glass's.", "atoms_in_the_cell": {"Hf": 33, "N": 30, "O": 30, "Sc": 6}, "structure": {"method": "A learned potential's quench, last relaxed in r²SCAN+rVV10 by our DFT code.", "cubic_cell_side_angstrom": 10.772, "positions_angstrom": {"Hf": [[0.83, 8.82, 7.11], [10.66, 10.23, 2.21], [6.67, 7.69, 10.17], [2.68, 3.23, 7.76], [4.08, 3.25, 4.49], [8.28, 3.31, 2.43], [8.31, 10.33, 7.99], [1.51, 6.91, 1.72], [5.98, 0.11, 4.23], [8.34, 6.85, 7.35], [7.38, 0.27, 1.41], [0.99, 3.9, 3.06], [0.33, 1.09, 7.88], [3.98, 6.23, 10.47], [2.86, 0.79, 1.85], [1.04, 6.52, 9.08], [5.54, 3.43, 0.98], [5.34, 8.13, 6.77], [3.24, 9.19, 4.27], [2.75, 5.7, 5.99], [8.9, 5.25, 10.32], [3.54, 0.06, 6.91], [6.22, 1.92, 6.94], [9.79, 6.36, 4.37], [5.17, 0.18, 9.8], [10.1, 4.12, 7.28], [6.96, 5.1, 4.96], [10.64, 2.06, 10.65], [7.46, 7.32, 2.61], [1.73, 9.62, 10.35], [8.81, 1.8, 4.97], [7.81, 2.31, 9.71], [4.35, 6.08, 2.82]], "N": [[1.4, 2.43, 9.22], [9.02, 8.11, 3.61], [6.44, 6.28, 6.58], [0.62, 5.91, 3.26], [7.53, 0.41, 5.87], [0.34, 8.49, 9.12], [9.5, 3.56, 9.35], [4.17, 4.25, 6.47], [10.02, 3.05, 3.55], [3.55, 10.33, 0.31], [0.96, 0.54, 0.81], [4.28, 10.62, 3.02], [0.61, 8.69, 1.2], [5.43, 6.98, 1.06], [5.39, 4.04, 3.14], [3.16, 7.8, 2.72], [10.18, 2.21, 6.42], [2.97, 5.35, 1.3], [6.84, 0.77, 8.55], [1.29, 4.48, 6.82], [6.24, 9.61, 0.1], [7.53, 4.06, 0.61], [4.85, 9.73, 5.56], [2.0, 9.93, 5.75], [7.5, 6.02, 9.08], [8.2, 5.45, 3.28], [8.9, 5.29, 6.01], [7.33, 1.54, 3.13], [6.16, 1.62, 0.25], [9.55, 0.83, 9.21]], "O": [[2.13, 1.69, 6.54], [4.33, 1.65, 8.08], [6.68, 9.49, 2.83], [0.73, 3.51, 1.11], [4.81, 1.56, 5.4], [8.87, 1.83, 0.95], [4.85, 4.36, 10.1], [5.06, 7.07, 8.86], [10.09, 7.79, 6.07], [4.61, 9.6, 8.17], [3.82, 7.39, 5.57], [9.98, 0.16, 4.19], [10.03, 5.98, 8.38], [6.84, 3.36, 8.2], [9.0, 9.91, 1.09], [2.48, 7.58, 10.41], [10.1, 10.25, 6.89], [2.32, 2.34, 3.69], [2.92, 4.94, 4.12], [3.61, 2.51, 1.12], [10.76, 6.25, 0.12], [7.2, 3.13, 5.49], [1.89, 10.41, 8.33], [2.58, 5.05, 9.24], [7.48, 8.68, 6.68], [5.96, 6.76, 3.88], [8.27, 8.62, 9.11], [1.67, 10.48, 3.27], [1.91, 7.14, 7.31], [8.21, 7.14, 0.68]], "Sc": [[1.11, 0.92, 4.85], [9.73, 8.34, 10.7], [5.85, 5.12, 8.2], [4.76, 9.1, 1.57], [8.95, 9.37, 5.2], [2.44, 3.72, 0.05]]}}, "density": {"method": "The volume that VASP's r²SCAN+rVV10 gave after the learned potential's quench.", "known_error": "It was 4% from the measured density (root mean square) in 45 oxide glasses and dense films.", "g_per_cm3": 9.38}, "thermal_conductivity": {"method": "Calculated by the harmonic theory of Allen and Feldman, in r²SCAN+rVV10 without spin, by our plane-wave PAW DFT code. That relaxed the cell's atoms again at its volume, to 0.003 eV/Å, and found its force constants by perturbation theory, at 500 eV and Γ. They were interpolated to 4×4×4 wavevectors, with the long-ranged forces of the Born charges. A mode's diffusivity sums its couplings to the others by the heat flux, and we gave that sum's delta function a Gaussian's standard deviation of 1.2 meV, which is four spacings of the lower half of the modes. The modes have Bose–Einstein statistics, and the structure is frozen at every temperature. Anharmonicity, the long free paths of sound waves, any electrons' heat and a film's interfaces are left out.", "known_error": "It usually reads low, and it failed its check on films. For about 55 bulk oxide glasses at room temperature, it gave a median 0.8 of the measured value, and 0.65 to 1.1 for eight in ten. About a quarter of those were measured as diffusivities, which we multiplied by our own heat capacities. For 19 oxide and nitride films the median was 0.8 too, but that range was 0.5 to 1.6, and it predicted the changes between one laboratory's films no better than assuming none. In–Zn and In–Ga–Zn oxides read 0.45 to 0.75, and no oxide of Hf or Zr could be checked. Other temperatures are nearly unchecked, and the cold values can be much lower still, as Si₃N₄'s was at 100 K.", "cautions": ["Some of these results are doubtful; see the notes after them."], "at_300_k_w_per_m_k": 0.795, "along_x_y_and_z_at_300_k_w_per_m_k": [0.803, 0.787, 0.795], "by_temperature_w_per_m_k": {"100 K": 0.387, "150 K": 0.532, "200 K": 0.647, "250 K": 0.733, "300 K": 0.795, "400 K": 0.873, "500 K": 0.917, "600 K": 0.944}, "notes_on_the_results": {"cautions": ["In this cell, the Bragg reflections are near or over our limit for a glass, so there may be some crystalline order."]}}, "dielectric_response": {"method": "Perturbation theory in r²SCAN+rVV10 by our DFT code, on a shifted 2×2×2 mesh, with the ions' part from the harmonic modes at Γ. One soft mode can dominate that part in a cell.", "known_error": "These weren't themselves checked against measurements. In 356 oxide cells both constants were a median 2% above those of a method in VASP, whose static constant erred by about 25% against measured oxides. That one was 1.6 to 1.8 times too high for five of nine films with much La or Zr, and only 0.4 to 0.6 of the four highest measured constants, those of Nb₂O₅, SrTa₂O₆, LaLuO₃ and a bismuth borate.", "electronic_dielectric_constant": 6.1, "static_dielectric_constant": 24.0, "mean_born_charges_e": {"Hf": 4.91, "N": -3.39, "O": -2.76, "Sc": 3.77}}, "notes_on_the_results": {"remarks": ["4 of the 6 melts showed Bragg peaks at first, and ended amorphous only when cooled again, faster."]}, "run_times": ["r²SCAN+rVV10 relaxation, perturbation theory with a field and Allen–Feldman sums in our DFT code (99 atoms): 895 s on 16 vCPUs (AMD EPYC)."]}